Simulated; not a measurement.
{"formula": "MnNi4Ge", "space_group": "C2/m", "property": "magnetocrystalline anisotropy and orbital moments", "method": {"name": "r²SCAN with spin–orbit coupling, in the projected form, by second variation, summed by tetrahedra", "program": "dft", "known_error": "On 20 ferromagnetic metals in our tests, given their measured structures and orders, it had the measured easy direction for 16 and the anisotropy constant within a factor of two for 10, but another order can reverse its sign. r²SCAN has no unique form for spins that can tilt. On 60 random magnets with small cells, in the DFT code but with smearing, older PAW data and coarser k-meshes, the spin–orbit part in its multicollinear form, which we trust less, differed from the projected form's by a median of 21%, and had the other sign for 6. In the projected form, second variation came within 10% of self-consistent runs for 56 of the 58 of those that had both."}, "notes": ["The anisotropy is for 0 K, and includes the dipolar energy. We haven't tested the orbital moments against measurements.", "An element's sites are numbered as they come in the structure.", "The remaining notes are on the crystal's structure and ground state.", "r²SCAN can give a metal moments that are too large, or that the real one lacks, and can choose the wrong order."], "caution": "Some of these results are doubtful; see the notes after them.", "structure": {"cell": {"a": 7.982, "b": 3.475, "c": 5.169, "beta": 108.12}, "sites": [["Mn", "2a", 0, 0, 0], ["Ni", "4i", 0.3336, 0, 0.1661], ["Ni", "4i", 0.3342, 0, 0.6655], ["Ge", "2c", 0, 0, 0.5]], "relaxed_in": "r²SCAN", "starting_structure": "a calculated one from the Alexandria database"}, "values": {"anisotropy_constant_MJ_per_m3": 0.31, "anisotropy_energy_meV_per_magnetic_atom": 0.13, "easy_axis": "b", "hard_axis": "[1 0 −0.21]", "direction_is_clear_of_the_k_point_error": true, "orbital_moments_μB": {"spins along b": {"Mn": 0.017, "Ni1": 0.018, "Ni2": 0.029}, "spins along [0.28 0 1]": {"Mn": 0.018, "Ni1": 0.007, "Ni2": 0.026}}}, "ground_state": {"method": "r²SCAN", "program": "dft", "energy_above_hull_meV_per_atom": 62, "magnetic_order": "antiferromagnetic"}, "notes_on_the_results": {"notes": ["In the calculated order, spins are parallel out to 3.48 Å, and opposed in all of the Mn–Mn pairs at 4.35 Å and in none at 5.17 Å. The real crystal's pattern can be another.", "Spin–orbit coupling is added to the collinear state by second variation. In r²SCAN the spin moments within atomic spheres are Mn ±3.46, Ni1 ±0.22, Ni2 ±0.42, Ge ±0.04 μB. The magnetic atoms are taken to be those of Mn.", "The easiest direction is b. Spins along [0.28 0 1] cost 0.133 meV per magnetic atom more, and along [1 0 −0.21], the hardest, 0.319. The barrier between the first two is K = 0.314 MJ/m³, to within about 0.012 from the k-points and how they are summed.", "In meV per magnetic atom, the energy along [0.28 0 1] less that along b is made of +0.090 from spin–orbit coupling in second variation with smearing, −0.009 from removing the smearing and +0.053 from the dipolar fields between the atoms (without a sample's shape). Half the change in each element's spin–orbit energy is Mn −0.143, Ni +0.255, Ge −0.019. That splits what two elements cause together equally between them, and would add up to the first part if second order were exact.", "Orbital moments are means over a site's atoms, projected on orthogonalised (Löwdin) atomic orbitals, in second variation, and positive where parallel to the atom's spin.", "The elements' parts nearly cancel, so second variation may be far off a self-consistent result.", "The dipolar part is summed over the spin density of the run without spin–orbit coupling. It leaves out each atom's field on itself, taking an atom to be all the points that lie nearest to it. With touching spheres as the atoms, it would be +0.052 meV per magnetic atom, in place of +0.053.", "In its projected form, r²SCAN sees the spin density only along the direction that is being tested, so a tilt of the spins away from that direction has no exchange field.", "The finest k-mesh has 2,304 points. The directions' energies are summed on it by tetrahedra, which have no smearing but converge more slowly with the k-mesh. The density, the spin and orbital moments and the elements' shares have a Gaussian smearing of 0.1 eV. The PAW data and the cutoff, of 528 eV, are the defaults of the DFT code."]}, "run_times": {"this_property": ["r²SCAN single point (12 atoms, 288 k-points, spin-polarised): 16 s on 8 vCPUs (Intel Xeon).", "NumPy and SciPy, dipolar sum over the spin density: 4 s on 8 vCPUs (Intel Xeon).", "r²SCAN single point with force-theorem magnetic anisotropy, continued from the converged state (12 atoms, 288 k-points, 2,304-point k-mesh for the non-self-consistent bands, spin-polarised): 4.5 min on 8 vCPUs (Intel Xeon).", "Together these used 38 vCPU-minutes."]}}